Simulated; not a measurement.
{"formula": "NaYPuBr6", "space_group": "P-31c", "property": "magnetic ground state among collinear orders", "method": {"name": "r²SCAN+rVV10", "program": "dft", "known_error": "On compounds of Ce, Yb and the actinides in our tests, it told rightly whether a magnet has a net moment or is an antiferromagnet in 29 of 41, and gave moments to 30 of 43 that have no magnetic order."}, "notes": ["The moments are spins alone, and a site's is that within a sphere whose radius is about 0.4 of its atom's shortest bond.", "The values with spin–orbit coupling rest on a further run, with no atom moved and the spins started along c. All the others leave it out. A small change in an actinide's spin doesn't show that the coupling matters little.", "A partly filled 5f shell has several states in r²SCAN, and a calculation can end in one that is up to 0.1 eV per atom above the lowest, with another gap and another ranking of the magnetic orders.", "The moments on plutonium are the spins alone, without the orbital moment, which opposes the spin and is usually as large or larger. The real moments on plutonium, and their order, may be quite different, or they may vanish. With five 5f electrons plutonium's real moment is about 1 μB at most, and with six it is zero, so a larger spin here doesn't mean a larger real moment.", "r²SCAN puts the filled 5f levels of plutonium too high and the empty ones too low, so the real gap may be much wider than r²SCAN's, as it was by 1.5 to 2 eV in our tests of three dioxides.", "The ground state's two gaps alone don't show whether spin–orbit coupling has inverted the bands.", "With spin–orbit coupling a gap in r²SCAN+rVV10 is usually too narrow, unless the bands are inverted, so it needn't be nearer the real one than the gap without."], "caution": "Some of these results are doubtful; see the notes after them.", "values": {"magnetic_order": "ferromagnetic", "kind_of_order_is_decided_in_this_method": false, "net_moment_μB_per_formula_unit": 6.0, "magnetisation_T": 0.24, "site_moments_μB": {"Y": 0.07, "Pu": 5.44}, "with_spin_orbit": {"sizes_of_spin_moments_μB": {"Pu": 5.25}, "net_spin_moment_μB_per_formula_unit": 5.86}, "without_it_on_the_same_k_points": {"sizes_of_spin_moments_μB": {"Pu": 5.44}, "net_spin_moment_μB_per_formula_unit": 6.0}, "list_of_orders": [{"order": "parallel spins", "energy_meV_per_magnetic_atom": 0}, {"order": "spins opposed in none of the Pu–Pu pairs at 7.29 Å and half at 7.65 Å", "energy_meV_per_magnetic_atom": 0.3}, {"order": "spins opposed in none of the Pu–Pu pairs at 7.29 Å and all at 7.65 Å", "energy_meV_per_magnetic_atom": 0.6}, {"order": "spins opposed in 2/3 of the Pu–Pu pairs at 7.29 Å and 1/3 at 7.65 Å", "energy_meV_per_magnetic_atom": 2.9}]}, "structure": {"cell": {"a": 7.294, "c": 12.767}, "sites": [["Na", "2b", 0, 0, 0], ["Y", "2c", "1/3", "2/3", 0.25], ["Pu", "2d", "2/3", "1/3", 0.25], ["Br", "12i", 0.0188, 0.3522, 0.1238]], "relaxed_in": "r²SCAN+rVV10", "starting_structure": "a calculated one from the Alexandria database"}, "ground_state": {"method": "r²SCAN+rVV10", "program": "dft", "energy_above_hull_meV_per_atom": 22}, "notes_on_the_results": {"notes": ["By their coarse meshes of k-points, the list's energies can be several meV off.", "The magnetic order is undecided, since the lowest states are too close to rank with confidence. One of them has opposed spins and no net moment, and the values are for another.", "This is the lowest state found from six collinear starts. The list's distances and energies, per Pu, are from rougher runs with fewer k-points, on the structure relaxed from parallel spins. With the full k-points, and relaxed only where that promised a gain, the best other state lies 0.3 meV per Pu higher. In the rougher runs, an opposed order at +2.9 meV per Pu has a gap in r²SCAN+rVV10 that is 0.07 eV wider than parallel spins'. The list leaves out further states, from +3.0 up."]}}